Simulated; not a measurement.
{"formula": "Bi2MgO6", "space_group": "P4_2/mnm", "property": "point defect", "of": {"defect": "interstitial H"}, "method": {"name": "r²SCAN supercell at one k-point, searched from several starting structures in PBEsol, corrected for its size, and set against HSE06's band edges", "program": "VASP 6.6.1, with our DFT code for the band edges and the permittivity, and pydefect 0.10.1 for the correction", "known_error": "Hydrogen's levels were 0.07 eV from measured ones on average in eight semiconductors; formation energies were 0.5 eV off for Schottky and Frenkel pairs, nearly all in halides, and a like calculation of neutral oxygen vacancies was 0.8 eV off."}, "notes": ["Steam and hydrogen's other gaseous compounds are counted only as solids at 0 K, so in a crystal that hydrogen reduces easily the true formation energy is higher.", "The values leave out spin–orbit coupling.", "The remaining notes are on the crystal's structure and ground state.", "The ground state's two gaps alone don't show whether spin–orbit coupling has inverted the bands."], "caution": "Some of these results are doubtful; see the notes after them.", "structure": {"cell": {"a": 4.843, "c": 9.762}, "sites": [["Bi", "4e", 0, 0, 0.333], ["Mg", "2a", 0, 0, 0], ["O", "4f", 0.3035, 0.3035, 0], ["O", "8j", 0.3075, 0.3075, 0.3344]], "relaxed_in": "r²SCAN", "starting_structure": "a calculated one from the Materials Project"}, "values": {"host_band_gap_eV": 1.04, "stable_charges": [1, 0], "transition_levels": [{"charges": "+1/0", "above_valence_band_eV": 1.02, "below_conduction_band_eV": 0.01, "kind": "shallow donor"}], "formation_energy_with_fermi_level_at_valence_band_top_eV": {"+1": -1.33, "0": -0.31}, "formation_energy_with_fermi_level_in_mid_gap_eV": -0.81, "growth_for_these_energies": {"chemical_potentials_from_elements_at_0_K_eV": {"H": -1.69}, "in_equilibrium_with": ["the phases into which the crystal would decompose, in its place", "solid BiO₂ from the Materials Project", "solid Bi₂Mg₄O₉ from Alexandria", "solid Mg(OH)₂ from the Materials Project"]}}, "ground_state": {"method": "r²SCAN", "program": "our DFT code", "energy_above_hull_meV_per_atom": 14, "magnetic_order": "none"}, "notes_on_the_results": {"notes": ["Its formation energy is below zero at every Fermi level, so either the crystal takes up this defect in bulk, or a competing phase that would limit it isn't listed.", "Charges from +1 to −1 were calculated, in a supercell of 72 atoms whose images lie 9.7 Å apart. There, at one mean-value k-point, away from Γ, VASP relaxed eleven defect structures with PBEsol, and then, with r²SCAN, the best at each charge that the defect held. A relaxation stops, often at its first step in the second functional, once it is predicted to gain under 4 meV more in the first or 8 meV in the second, and that gain is counted. One that runs out of steps may have up to 50 meV left. The size correction (after Kumagai and Oba) uses a static permittivity of 12.0 to 16.0 by axis, from our DFT code's perturbation theory with r²SCAN. That functional gives this crystal a direct gap of only 0.10 eV, so the permittivity is a rough one, from a coarse k-mesh that avoids the points of high symmetry.", "Aligned by the mean electrostatic potential, HSE06's valence-band top lies 0.90 eV below r²SCAN's, and its conduction-band bottom 0.11 eV above r²SCAN's, whose gap is 0.03 eV with the supercell's settings. Since its bands meet or nearly do, r²SCAN's edges needn't be the same states as HSE06's, so whatever rests on them is rough. Unless it is said below, a deep level stays put while those edges move, so its depth changes by that edge's shift.", "The level (+1/0) is shallow: no deeper state of its electron was found by a search that began in PBEsol, and a hydrogen-like model with a calculated band mass of 0.18 free-electron masses binds it by roughly 0.012 eV.", "At a charge of +1, it has 1 O at 1.01 Å.", "By these energies the crystal can't form from O₂ at 1000 K and 1 bar (−1.10 eV for O), so, of the growths that its competing phases allow, the one that needs the least of that gas is taken, whether or not it is the best. These energies put the crystal 11 meV per atom above its competing phases of other formulas, which is within the functional's error, so it is taken as level with them, which narrows the chemical potentials' range or fixes them. From H₂ gas at 1000 K and 1 bar, whatever else that would form, H⁺ costs −2.31 eV with the Fermi level at the valence-band top.", "Only its likeliest places were calculated, so a lower one may have been missed. With so narrow a gap in r²SCAN the bands are far from parabolic, so the band mass is rough, and so is a shallow level's depth. Only the nearest neighbours are listed, so longer bonds may be left out.", "The remaining notes are on the crystal's structure and ground state.", "In r²SCAN, a gap as narrow as this crystal's is often half the real one, or less."]}, "run_times": {"this_property": ["Our DFT code, HSE06 single point (18 atoms, 64 k-points): 32 s on 16 vCPUs (AMD EPYC).", "Our DFT code, r²SCAN single point with band energies (18 atoms, 72 k-points, bands at 4 k-points): 19 s on 4 vCPUs (Intel Xeon).", "Our DFT code, r²SCAN DFPT permittivity and Born charges with their ground state (18 atoms, 75 k-points): 2.5 min on 16 vCPUs (AMD EPYC).", "Our DFT code, r²SCAN DFPT Γ-point phonons with their ground state (18 atoms, 75 k-points): 15 min on 16 vCPUs (AMD EPYC).", "pydefect, finite-size charge corrections, 11 runs: 3 s each on 4 vCPUs, summing to 33 s.", "Its runs, timed or not, include those on the perfect crystal, and any on an element, but not those behind its hull of competing phases."]}}